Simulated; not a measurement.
{"formula": "Co2Mn3S8", "space_group": "C2/m", "property": "effective masses", "method": {"name": "r²SCAN without spin–orbit coupling or phonons, as the bare bands' conductivity masses, averaged over each edge's carriers at 300 K", "program": "The DFT code and BoltzTraP2 26.3.1", "known_error": "We have no test on magnets, whose masses depend strongly on the functional."}, "notes": ["A carrier's mass is the harmonic mean over directions.", "The distance to the next band is the least at one k-point, among the states within 0.1 eV of the edge.", "The moments are held in their order, which a real crystal may have lost at 300 K. Another order, even of nearly the same energy, can halve or double a heavy mass.", "The remaining notes are on the crystal's structure and ground state.", "r²SCAN can choose the wrong magnetic order, or give one to a crystal that really has none."], "caution": "Some of these results are doubtful; see the notes after them.", "structure": {"cell": {"a": 11.63, "b": 6.73, "c": 6.217, "beta": 109.22}, "sites": [["Co", "4i", 0.2515, 0, 0.5117], ["Mn", "2a", 0, 0, 0], ["Mn", "4h", 0, 0.252, 0.5], ["S", "4i", 0.122, 0, 0.7261], ["S", "4i", 0.3738, 0, 0.2899], ["S", "8j", 0.1334, 0.241, 0.2902]], "relaxed_in": "r²SCAN", "starting_structure": "a calculated one from the Alexandria database"}, "values": {"electron_mass_mₑ": 0.82, "electron_masses_by_direction_mₑ": {"at 3° from a": 0.53, "along b": 0.74, "at 3° from the normal to the ab plane": 2.4}, "electron_density_of_states_mass_mₑ": 1.4, "effective_density_of_conduction_states_at_300_K_per_cm3": 4.2e+19, "distance_to_the_next_conduction_band_of_its_spin_eV": 0.1, "hole_mass_mₑ": 2.0, "hole_masses_by_direction_mₑ": {"at 2° from a": 1.1, "along b": 2.2, "at 2° from the normal to the ab plane": 6.1}, "hole_density_of_states_mass_mₑ": 5.1, "effective_density_of_valence_states_at_300_K_per_cm3": 2.9e+20, "distance_to_the_next_valence_band_of_its_spin_eV": 0.0}, "ground_state": {"method": "r²SCAN", "program": "dft", "energy_above_hull_meV_per_atom": 56, "magnetic_order": "antiferromagnetic"}, "notes_on_the_results": {"notes": ["The gap of these bands, 0.61 eV, is well under HSE06's, 1.12, but HSE06 can overstate the gaps of such compounds, so either may be the nearer.", "The magnetic cell is twice as large as the crystal's primitive cell. That folds the bands, so the next band can be the same one, brought from another wavevector.", "The remaining notes are on the crystal's structure and ground state.", "Without a U, the gap in r²SCAN of a compound with moments on an open d shell can be several times too narrow."]}, "run_times": {"this_property": ["r²SCAN single point with band energies, 7 runs (26 atoms, 90 k-points, spin-polarised): from 16 s (bands at 1 k-point) to 1.9 min (bands at 320 k-points) on 16 vCPUs (AMD EPYC), summing to 7.8 min.", "BoltzTraP2, band interpolation and Boltzmann transport (26 atoms, 22 bands, 564 irreducible k-points): 24 s on 4 vCPUs (AMD EPYC).", "Together these used 2.1 vCPU-hours."]}}